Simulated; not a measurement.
{"material": "amorphous SiO₂/largely crystalline HfO₂ with an oxide layer of 50% Ca and 50% Nb, at 3.6×10¹⁴ cations/cm²", "family": "thinner and thicker dipole layers between amorphous silica and largely crystalline hafnia", "design": {"dopant": "Ca", "codopant": "Nb", "share": 50, "cations": 4}, "added_cations_1e14_per_cm2": {"Ca": 1.81, "Nb": 1.81}, "method": "Learned potentials made this structure. NEP89 quenched the two films, and PET-MAD relaxed them, and then, with every mass set to 25 u, melted the middle of the stack at 5000 K, held it at 3200 K for 4.5 ps, cooled it to 1400 K in 9 ps and then to 100 K, and relaxed it. r²SCAN at 500 eV (PAW, Γ point, dipole correction) then relaxed it for up to 12 steps, towards 0.12 eV/Å. Atoms tagged 0 stayed where the potentials put them, and those tagged 2 moved as one body. The undoped stacks' and crystalline oxides' values were calculated beforehand in the DFT code, with the same PAW files. A threshold shift is the vacuum step of a blank, which is the same stack with a layer of HfO₂, less this stack's. The blank's layer has as many cations as this one. What HSE06 adds to the blank is taken from a blank with eight. No cell was tested for whether bonds still join the silica to the hafnia.", "check_against_measurements": "At this dose the method failed its check. With La, Al and Y, mean shifts from the blank were 0.165 V off, where predicting no shift gives 0.166, though the three came out in the measured order. From the stack with no layer, which wasn't the check's zero, they were 0.05 V off. The measured values were interpolated or scaled from other doses, and the other elements and quantities are unchecked at this one. No measured shift was compared for Ca. No measured shift was compared for Nb.", "limits": "There is no silicon channel, gate metal or fixed charge, and the layer was put at the interface by hand. The potentials have no explicit long-range electrostatics. PET-MAD's energies favour large dipoles more than r²SCAN's do, so it probably exaggerates differences between layers. The slab's free faces can set its gap. The melt's height is fixed by an assumed volume for each oxide, which the added thickness mostly repeats.", "note": "This is one small glass. Its step scatters from glass to glass by 0.6 to 1.2 V, depending on the layer, so only the mean of many is a prediction. A state's shares are as the DFT code divides it among the atoms, and another division would give other shares.", "zero_of_the_shifts": "The blank only adds HfO₂ to HfO₂, which should shift nothing, yet its vacuum step lies 0.21 ± 0.05 V from that of the stack with no layer, for an unknown cause. So the zero of these shifts is unsure by about that much, and those from the blank were mostly more negative than the measured ones.", "threshold_shift_of_all_cells_V": {"mean": -0.224, "standard_error": 0.067, "cells": 128, "mean_from_the_stack_with_no_layer": -0.011}, "r2SCAN": {"vacuum_step_hafnia_less_silica_eV": -0.765, "slab_gap_eV": 3.387, "highest_filled_state_shares": {"O": 0.95, "Si": 0.0, "Hf": 0.05, "Nb": 0.0, "Ca": 0.0}, "lowest_empty_state_shares": {"O": 0.32, "Si": 0.01, "Hf": 0.03, "Nb": 0.63, "Ca": 0.0}, "threshold_shift_V": 0.073, "largest_force_left_eV_per_angstrom": 0.101, "dopants": {"Ca": {"effective_coordination_number": 5.76, "oxygen_bond_angstrom": 2.444, "share_of_its_oxygens_on_Si": 0.3, "share_of_its_oxygens_on_Hf": 0.8}, "Nb": {"effective_coordination_number": 4.13, "oxygen_bond_angstrom": 1.916, "share_of_its_oxygens_on_Si": 0.22, "share_of_its_oxygens_on_Hf": 0.78}}, "Si_O_Si_bridges": 44, "oxygens_on_one_Si": 8, "O_O_bonds": 0}, "structure_from_the_learned_potentials": {"cell_angstrom": [10.5, 10.5, 28.0], "elements": "O Si O O Si O O O O O O O Si Si O O Si Si O O Si O O O O O O Si Si O Si Si O Si Si Si O Si O O O Si Si O O O O O Si Si O O Si Si O O O O O O Si O O O O Si O O O O Si O O O O Hf O O Hf O O O O O O O Hf O O O O O O Hf O O O O Hf O O O Hf Hf O O Hf Hf O O O O O O O O Hf O Hf O Hf Hf O Hf O Hf O Hf O Hf Hf O Hf O O Hf O Hf Hf O O Hf O Hf O O O Nb O Ca Ca O O O Nb", "tags": "11101010001001110000010010011111101100010101111100010010000101001011001012222211221111222121212211221211112221111112122212222121211121212221121111111111111", "positions_angstrom": [[1.875, 5.296, 10.001], [1.632, 6.583, 10.92], [0.025, 1.163, 10.271], [10.174, 3.996, 5.359], [6.022, 1.546, 12.118], [6.128, 1.006, 5.837], [5.914, 1.647, 10.487], [4.032, 7.667, 8.46], [0.287, 7.834, 7.674], [8.171, 8.088, 8.024], [8.577, 0.1, 14.502], [9.475, 1.37, 5.75], [5.433, 10.312, 6.731], [2.877, 4.107, 9.561], [9.632, 9.081, 9.993], [8.865, 10.447, 11.949], [9.619, 8.668, 8.424], [2.504, 10.096, 6.992], [2.319, 4.42, 5.737], [2.261, 8.677, 6.19], [0.765, 8.012, 6.13], [6.97, 6.847, 10.144], [1.303, 0.606, 6.62], [10.314, 9.224, 5.519], [8.178, 6.466, 12.497], [5.412, 8.695, 6.413], [7.575, 3.194, 5.661], [9.732, 6.765, 12.974], [4.024, 7.938, 12.077], [4.029, 4.115, 10.686], [6.753, 6.431, 11.712], [9.267, 0.153, 10.387], [10.133, 3.859, 9.91], [4.936, 7.294, 7.156], [4.692, 4.214, 12.155], [0.626, 2.655, 10.429], [6.409, 2.52, 7.963], [6.594, 1.3, 9.024], [6.242, 6.45, 7.603], [1.997, 2.748, 9.551], [8.523, 5.543, 8.582], [9.575, 9.937, 13.326], [10.264, 0.127, 6.404], [8.071, 0.877, 9.569], [1.077, 2.844, 11.976], [0.48, 0.175, 13.537], [6.126, 4.936, 11.918], [5.55, 7.401, 12.268], [9.132, 2.937, 6.067], [0.816, 5.0, 5.991], [6.099, 10.469, 8.214], [1.753, 7.845, 9.933], [6.217, 2.586, 6.338], [9.75, 4.507, 8.456], [0.208, 6.616, 11.646], [9.269, 3.171, 7.671], [0.504, 5.069, 7.589], [4.152, 6.164, 6.279], [0.719, 6.55, 5.427], [3.976, 8.867, 10.736], [3.755, 4.588, 6.51], [2.917, 6.693, 11.95], [2.544, 9.824, 8.585], [3.454, 4.271, 8.074], [9.698, 8.345, 13.44], [7.463, 6.754, 8.596], [4.901, 2.637, 12.661], [7.305, 2.149, 12.978], [3.888, 0.28, 6.59], [4.923, 3.544, 6.011], [3.094, 8.57, 9.417], [9.679, 10.195, 7.866], [1.422, 4.145, 18.073], [2.69, 2.575, 20.621], [10.465, 2.567, 20.816], [4.095, 7.817, 21.111], [2.723, 0.818, 22.572], [7.974, 0.819, 22.573], [8.194, 2.564, 18.49], [1.549, 0.804, 18.475], [10.458, 6.064, 20.82], [7.968, 4.318, 22.587], [3.841, 4.386, 18.961], [9.054, 6.129, 16.918], [3.764, 6.072, 16.783], [3.929, 2.589, 16.992], [9.341, 4.314, 21.112], [2.718, 4.316, 22.582], [0.284, 0.812, 22.631], [3.659, 7.837, 18.798], [2.682, 6.061, 20.624], [6.757, 4.06, 18.414], [7.932, 6.062, 20.626], [7.951, 5.858, 18.507], [7.941, 2.578, 20.626], [10.465, 9.562, 20.812], [1.211, 6.407, 16.624], [3.663, 9.734, 16.984], [1.432, 2.566, 22.204], [7.971, 7.815, 22.577], [1.124, 7.779, 18.845], [5.53, 7.822, 22.641], [4.553, 10.103, 14.263], [1.271, 1.986, 13.712], [9.856, 2.62, 14.336], [9.223, 4.284, 18.982], [4.094, 4.318, 21.111], [6.683, 2.57, 22.208], [5.211, 9.566, 20.82], [5.648, 0.098, 12.692], [9.203, 0.853, 19.003], [6.096, 9.301, 17.915], [8.861, 7.777, 18.974], [3.1, 1.142, 14.145], [6.812, 1.118, 18.265], [0.28, 7.815, 22.636], [10.249, 7.775, 17.284], [5.534, 0.818, 22.634], [9.346, 7.813, 21.108], [5.527, 4.318, 22.64], [5.102, 0.678, 17.402], [4.1, 0.82, 21.108], [2.719, 7.815, 22.579], [6.678, 6.067, 22.212], [5.216, 2.57, 20.818], [5.155, 4.598, 17.351], [5.208, 6.07, 20.825], [2.543, 2.573, 18.546], [2.689, 9.565, 20.623], [4.906, 7.906, 17.086], [7.984, 9.758, 18.465], [2.043, 3.436, 14.978], [1.431, 9.562, 22.204], [4.021, 0.96, 19.037], [7.941, 9.565, 20.624], [2.32, 6.037, 18.334], [0.277, 4.314, 22.638], [9.351, 0.814, 21.106], [6.681, 9.567, 22.206], [5.565, 4.016, 15.541], [8.271, 2.592, 16.418], [1.427, 6.062, 22.208], [5.304, 8.592, 15.292], [4.076, 2.898, 14.838], [3.845, 4.625, 13.463], [1.161, 9.245, 16.844], [6.2, 6.423, 17.639], [8.213, 1.904, 14.659], [5.472, 1.161, 15.394], [10.448, 4.54, 16.074], [2.308, 6.02, 14.515], [8.962, 9.262, 16.895], [10.43, 5.881, 14.11], [3.437, 8.708, 13.342], [2.185, 9.52, 18.313]]}, "structure_after_r2SCAN": {"cell_angstrom": [10.5, 10.5, 28.0], "elements": "O Si O O Si O O O O O O O Si Si O O Si Si O O Si O O O O O O Si Si O Si Si O Si Si Si O Si O O O Si Si O O O O O Si Si O O Si Si O O O O O O Si O O O O Si O O O O Si O O O O Hf O O Hf O O O O O O O Hf O O O O O O Hf O O O O Hf O O O Hf Hf O O Hf Hf O O O O O O O O Hf O Hf O Hf Hf O Hf O Hf O Hf O Hf Hf O Hf O O Hf O Hf Hf O O Hf O Hf O O O Nb O Ca Ca O O O Nb", "tags": "11101010001001110000010010011111101100010101111100010010000101001011001012222211221111222121212211221211112221111112122212222121211121212221121111111111111", "positions_angstrom": [[1.828, 5.3, 10.034], [1.561, 6.625, 10.894], [0.033, 1.17, 10.234], [10.174, 3.996, 5.359], [5.949, 1.598, 12.043], [6.128, 1.006, 5.837], [5.842, 1.669, 10.421], [4.032, 7.667, 8.46], [0.287, 7.834, 7.674], [8.171, 8.088, 8.024], [8.486, 0.28, 14.412], [9.475, 1.37, 5.75], [5.433, 10.312, 6.731], [2.846, 4.141, 9.545], [9.634, 9.095, 9.987], [8.859, 10.484, 11.918], [9.619, 8.668, 8.424], [2.504, 10.096, 6.992], [2.319, 4.42, 5.737], [2.261, 8.677, 6.19], [0.765, 8.012, 6.13], [6.952, 6.903, 10.127], [1.303, 0.606, 6.62], [10.314, 9.224, 5.519], [8.117, 6.593, 12.491], [5.412, 8.695, 6.413], [7.575, 3.194, 5.661], [9.679, 6.885, 12.921], [3.958, 7.989, 12.092], [4.05, 4.202, 10.604], [6.714, 6.5, 11.688], [9.271, 0.168, 10.367], [10.117, 3.858, 9.908], [4.936, 7.294, 7.156], [4.696, 4.3, 12.068], [0.628, 2.661, 10.4], [6.409, 2.52, 7.963], [6.594, 1.3, 9.024], [6.242, 6.45, 7.603], [1.992, 2.767, 9.516], [8.523, 5.543, 8.582], [9.533, 10.042, 13.328], [10.264, 0.127, 6.404], [8.063, 0.892, 9.568], [1.1, 2.874, 11.929], [0.442, 0.259, 13.56], [6.147, 4.984, 11.861], [5.469, 7.413, 12.232], [9.132, 2.937, 6.067], [0.816, 5.0, 5.991], [6.099, 10.469, 8.214], [1.733, 7.836, 9.863], [6.217, 2.586, 6.338], [9.75, 4.507, 8.456], [0.107, 6.736, 11.556], [9.269, 3.171, 7.671], [0.504, 5.069, 7.589], [4.152, 6.164, 6.279], [0.719, 6.55, 5.427], [3.909, 8.905, 10.748], [3.755, 4.588, 6.51], [2.804, 6.786, 11.963], [2.544, 9.824, 8.585], [3.454, 4.271, 8.074], [9.652, 8.442, 13.473], [7.463, 6.754, 8.596], [4.87, 2.731, 12.582], [7.283, 2.214, 12.777], [3.888, 0.28, 6.59], [4.923, 3.544, 6.011], [3.083, 8.569, 9.407], [9.679, 10.195, 7.866], [1.405, 4.436, 17.88], [2.648, 2.889, 20.372], [10.422, 2.881, 20.567], [4.052, 8.13, 20.862], [2.68, 1.132, 22.323], [7.932, 1.133, 22.324], [8.183, 2.874, 18.258], [1.521, 1.098, 18.112], [10.416, 6.377, 20.571], [7.926, 4.632, 22.338], [3.818, 4.695, 18.719], [9.039, 6.459, 16.676], [3.758, 6.351, 16.548], [3.967, 2.851, 16.828], [9.299, 4.628, 20.863], [2.676, 4.629, 22.333], [0.241, 1.126, 22.382], [3.648, 8.182, 18.526], [2.639, 6.375, 20.375], [6.749, 4.36, 18.182], [7.889, 6.375, 20.377], [7.946, 6.168, 18.263], [7.899, 2.891, 20.377], [10.423, 9.876, 20.564], [1.188, 6.651, 16.441], [3.735, 10.013, 16.569], [1.39, 2.88, 21.955], [7.929, 8.129, 22.328], [1.127, 8.143, 18.597], [5.487, 8.135, 22.392], [4.474, 10.225, 14.258], [1.215, 2.088, 13.691], [9.763, 2.743, 14.125], [9.215, 4.598, 18.723], [4.052, 4.632, 20.862], [6.641, 2.883, 21.959], [5.168, 9.88, 20.571], [5.516, 0.182, 12.633], [9.198, 1.167, 18.766], [6.107, 9.587, 17.701], [8.862, 8.083, 18.726], [3.057, 1.292, 14.077], [6.811, 1.414, 18.061], [0.237, 8.129, 22.387], [10.257, 8.082, 17.04], [5.492, 1.132, 22.385], [9.304, 8.126, 20.86], [5.485, 4.632, 22.391], [5.122, 0.954, 17.211], [4.058, 1.134, 20.859], [2.677, 8.128, 22.33], [6.636, 6.381, 21.963], [5.173, 2.884, 20.57], [5.153, 4.864, 17.114], [5.165, 6.383, 20.576], [2.509, 2.861, 18.3], [2.646, 9.879, 20.374], [4.958, 8.162, 16.844], [7.994, 10.067, 18.238], [2.001, 3.581, 14.888], [1.389, 9.876, 21.955], [3.933, 1.145, 18.782], [7.898, 9.879, 20.375], [2.325, 6.336, 18.105], [0.235, 4.627, 22.389], [9.309, 1.128, 20.857], [6.639, 9.88, 21.957], [5.568, 4.215, 15.335], [8.306, 2.898, 16.226], [1.385, 6.376, 21.959], [5.494, 8.75, 15.083], [4.048, 3.068, 14.689], [3.815, 4.745, 13.335], [1.255, 9.474, 16.518], [6.203, 6.683, 17.396], [8.121, 2.085, 14.502], [5.508, 1.376, 15.216], [10.375, 4.75, 15.97], [2.282, 6.178, 14.398], [9.027, 9.61, 16.688], [10.415, 5.968, 13.998], [3.407, 8.742, 13.386], [2.225, 9.821, 18.006]]}, "run_times": ["melt and quench of 2 cells with the learned potential PET-MAD, 64 runs (155 atoms): 2,238 to 5,243 s each on 4 vCPUs (AMD EPYC, Intel Xeon).", "r²SCAN relaxation, 128 runs (155 atoms): 98 to 640 s each on 16 vCPUs (AMD EPYC, Intel Xeon).", "HSE06 single point, 4 runs (155 atoms): 400 to 647 s each on 16 vCPUs (AMD EPYC)."]}